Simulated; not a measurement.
{"formula": "Mn", "space_group": "P4_132", "property": "dilute substitutional solute", "of": {"solute": "W"}, "method": {"name": "r²SCAN supercell, relaxed in a fixed cell and corrected for its strain", "program": "dft", "known_error": "In pure non-magnetic metals, plain r²SCAN missed 22 measured heats of solution by 0.13 eV on average and up to 0.5, 32 changes of volume by 0.6 Å³ and up to 3.8, with transition metals' the worst, and 18 bindings with a vacancy by 0.07 eV and up to 0.2, and all three heats at saturation were 0.3 to 0.7 eV too high; no magnet was checked in this functional."}, "notes": ["An element's sites are numbered in the order in which the structure lists them.", "The remaining notes are on the crystal's structure and ground state.", "A real form can lie above another if it is made at high pressure or temperature. DFT can also misrank two forms, as r²SCAN puts rutile above anatase, and hcp Co above bcc.", "r²SCAN can give a metal moments that are too large, or that the real one lacks, and can choose the wrong order.", "r²SCAN's large moments on Mn made several metals' volumes over 5% too large in our tests."], "caution": "The crystal's structure or ground state is in some doubt; see the notes after the results.", "values": {"replaces": "Mn", "site": ["Mn", "8c", 0.0594, 0.0594, 0.0594], "heat_of_solution_from_its_element_eV": 0.77, "the_same_with_the_replaced_atom_put_in_its_reference_form_eV": 0.75, "heat_of_solution_at_saturation_eV": null, "change_of_volume_Å3_per_solute_atom": 1.6, "solute_moment_μB": 0.3}, "structure": {"cell": {"a": 6.586}, "sites": [["Mn", "8c", 0.0594, 0.0594, 0.0594], ["Mn", "12d", 0.125, 0.1975, 0.4475]], "relaxed_in": "r²SCAN", "starting_structure": "a measured one from the Crystallography Open Database"}, "ground_state": {"method": "r²SCAN", "program": "dft", "energy_above_hull_meV_per_atom": 21, "magnetic_order": "antiferromagnetic"}, "notes_on_the_results": {"notes": ["One atom of W took the place of one of Mn in an antiferromagnetic supercell of 60 atoms that repeats every 9.3 Å, and the atoms were relaxed in the fixed cell. Each of three unlike sites was calculated.", "Its heat of solution on Mn1 is 0.77 eV, counted from bcc W (space group Im-3m). The heat would be 0.92 eV on Mn2 and 1.14 eV on Mn2. None of the compounds of W that were calculated would form first, so the heat at saturation is the same. The higher the heat at saturation, the less dissolves. The host lies 20 meV per atom above the reference form of its element. The replaced atom is counted as joining the host itself, but the solute's chemical potential at saturation is the one beside that form, so where a compound sets it, that heat is lower than it would be beside the host. The heat at saturation isn't settled for this form of the host, and is only for information.", "With the W on Mn1, relaxing moves the nearest atoms: 12 Mn by 0.01 Å outwards on average. The W ends 0.07 Å off the site, and as nearest neighbours has 12 Mn at 2.45 to 2.82 Å. By the cell's stress and the host's bulk modulus, each atom of W would swell the crystal by 1.6 Å³, or 11% of a mean atom's volume. The W has a moment of 0.31 μB. A real solute's may fluctuate or be screened, which this calculation can't show, and its size and heat depend on it. The cell has a net moment of 1.57 μB, against the solute's.", "On Mn2 the W would change the volume by −2.2 Å³, has a moment of 0.17 μB, and has 12 Mn at 2.66 to 2.89 Å. On Mn2 it would change the volume by −3.5 Å³, has a moment of 0.54 μB, and has 12 Mn at 2.66 to 2.89 Å.", "No site between the atoms was calculated. Each cell was relaxed again after the W had been pushed 0.3 Å off its place, so that no symmetry could hold it. That gained no more than 0.02 eV. A lower form may still have been missed. Zero-point motion and the entropy of vibrations are left out.", "The remaining notes are on the crystal's structure and ground state.", "Its volume ends 13% larger than in the measured structure from which it began, which is beyond the usual error.", "The crystal lies 21 meV per atom above another structure of this formula, in space group Im-3m.", "A non-collinear magnetic order, of which none was calculated, is likely to be lower.", "In its magnetic order, a distortion strains the crystal by up to 0.9% and shifts atoms by up to 0.04 Å, which is averaged out in the structure that is given."]}, "run_times": {"this_property": ["Choice of a supercell: 2 s on 16 vCPUs (AMD EPYC).", "r²SCAN single point (20 atoms, 540 k-points, spin-polarised): 2.2 min on 16 vCPUs (AMD EPYC).", "r²SCAN single point, 9 runs (spin-polarised): from 68 s (60 atoms, 18 k-points) to 8.3 min (60 atoms, 180 k-points) on 16 vCPUs (AMD EPYC), summing to 22 min.", "r²SCAN single point, 2 runs (60 atoms, 180 k-points, spin-polarised): 5.8 to 7.0 min each on 32 vCPUs (Intel Xeon).", "r²SCAN relaxation in a fixed cell, 9 runs (60 atoms, 18 k-points, spin-polarised): from 2.0 min (5 steps) to 3.9 min (6 steps) on 16 vCPUs (AMD EPYC), summing to 26 min.", "Together these used 20 vCPU-hours.", "Its runs, timed or not, include those on the perfect crystal, but not any shared ones behind its elements' energies and its competing phases."]}}